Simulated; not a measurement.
{"formula": "BiMgIrO6", "space_group": "P-31c", "property": "phonon spectrum", "method": {"name": "harmonic phonons by finite displacements in r²SCAN", "program": "The DFT code for the forces and phonopy 4.13 for the interpolation, with our own scripts for the force constants and sums", "known_error": "In our tests of r²SCAN on magnetic insulators, mostly with a U, the highest optical frequency at Γ, without any longitudinal shift, was typically 1% from the measured one and at worst 35% (17 crystals), and the entropy, which lacks the spins' part, up to 22% too low (4)."}, "notes": ["The force constants are from frozen waves at 4 distinct wavevectors, on a superlattice that is at least 10 Å across.", "The LO–TO splitting is from Born charges and ε∞ found by perturbation theory with PBEsol+U, on the crystal as relaxed in PBEsol+U, with a U of 2.5 eV on Ir, so the longitudinal modes and the highest frequency are less sure than the rest.", "The sums over the modes are given whether or not the crystal survives to each temperature, and leave out anharmonicity, thermal expansion and the spins' part.", "An instability between the calculated wavevectors could be missed, as could a weak one to a uniform strain.", "The Debye temperature is that of a Debye spectrum with the same mean frequency, and can lie far from the usual one, which rests on the sound waves.", "The dispersion's lines are in the reciprocal axes of the conventional cell, and run from Γ up to the wave that doubles the primitive cell. A point with * is interpolated, which is least sure for the lowest branches, and can make a real mode imaginary. At ζ = 0 the longitudinal modes have their shift for that direction.", "The vibrations are calculated without spin–orbit coupling, which can shift them with such heavy atoms.", "The remaining notes are on the crystal's structure and ground state.", "The ground state's two gaps alone don't show whether spin–orbit coupling has inverted the bands.", "With spin–orbit coupling a gap in r²SCAN is usually too narrow, unless the bands are inverted, so it needn't be nearer the real one than the gap without.", "The magnetic orders were compared without spin–orbit coupling, which is strong on Ir, and can change which is lowest.", "r²SCAN can choose the wrong magnetic order, or give one to a crystal that really has none."], "caution": "The crystal's structure or ground state is in some doubt; see the notes after the results.", "values": {"has_imaginary_modes": false, "highest_frequency_cm-1": 679, "optical_frequencies_at_gamma_cm-1": [57, 69, 69, 83, 110, 179, 179, 205, 205, 208, 208, 217, 251, 251, 257, 257, 262, 269, 272, 272, 298, 343, 343, 359, 359, 373, 401, 409, 423, 423, 426, 431, 450, 452, 452, 465, 465, 475, 475, 555, 570, 570, 585, 585, 595, 595, 597, 597, 647, 673, 679], "frequencies_at_zone_boundary_cm-1": {"A": [48, 48, 48, 48, 60, 60, 87, 87, 192, 192, 192, 192, 237, 237, 237, 237, 258, 258, 258, 258, 271, 271, 273, 273, 353, 353, 353, 353, 389, 389, 415, 415, 437, 437, 437, 437, 444, 444, 470, 470, 470, 470, 579, 579, 579, 579, 596, 596, 596, 596, 634, 634, 677, 677], "M": [50, 63, 73, 75, 97, 100, 130, 135, 165, 171, 174, 183, 216, 222, 228, 230, 238, 238, 254, 260, 261, 263, 274, 295, 319, 321, 328, 357, 392, 401, 416, 422, 434, 440, 443, 456, 456, 456, 470, 476, 486, 495, 548, 556, 578, 580, 591, 593, 602, 608, 622, 641, 649, 664], "L": [59, 59, 73, 73, 97, 97, 132, 132, 167, 167, 180, 180, 221, 221, 226, 226, 240, 240, 246, 246, 275, 275, 284, 284, 319, 319, 341, 341, 397, 397, 421, 421, 436, 436, 449, 449, 459, 459, 473, 473, 487, 487, 566, 566, 568, 568, 589, 589, 601, 601, 639, 639, 655, 655]}, "dispersion_cm-1": {"(ζ, 0, 0)": {"ζ = 0": [0, 0, 0, 57, 69, 69, 83, 110, 179, 182, 205, 205, 208, 209, 217, 251, 252, 257, 262, 269, 272, 272, 272, 298, 343, 357, 359, 359, 373, 401, 409, 423, 426, 431, 442, 450, 452, 452, 465, 465, 475, 485, 555, 570, 570, 585, 585, 595, 595, 597, 620, 647, 673, 679], "ζ = 1/4*": [42, 55, 57, 72, 83, 98, 102, 107, 171, 176, 189, 193, 210, 212, 220, 245, 248, 251, 255, 256, 267, 271, 278, 298, 334, 334, 339, 356, 397, 399, 407, 428, 431, 439, 444, 449, 456, 456, 465, 473, 476, 491, 552, 565, 578, 580, 585, 592, 600, 601, 625, 640, 657, 673], "ζ = 1/2": [50, 63, 73, 75, 97, 100, 130, 135, 165, 171, 174, 183, 216, 222, 228, 230, 238, 238, 254, 260, 261, 263, 274, 295, 319, 321, 328, 357, 392, 401, 416, 422, 434, 440, 443, 456, 456, 456, 470, 476, 486, 495, 548, 556, 578, 580, 591, 593, 602, 608, 622, 641, 649, 664]}, "(ζ, ζ, 0)": {"ζ = 0": [0, 0, 0, 57, 69, 69, 83, 110, 179, 182, 205, 205, 208, 209, 217, 251, 252, 257, 262, 269, 272, 272, 272, 298, 343, 357, 359, 359, 373, 401, 409, 423, 426, 431, 442, 450, 452, 452, 465, 465, 475, 485, 555, 570, 570, 585, 585, 595, 595, 597, 620, 647, 673, 679], "ζ = 1/3*": [64, 64, 64, 79, 101, 101, 136, 136, 156, 156, 183, 197, 225, 225, 225, 226, 239, 239, 254, 254, 254, 261, 288, 288, 307, 307, 346, 346, 392, 397, 413, 413, 443, 443, 448, 451, 459, 463, 463, 470, 492, 492, 556, 556, 575, 575, 586, 588, 604, 604, 638, 647, 647, 659], "ζ = 1/2": [50, 63, 73, 75, 97, 100, 130, 135, 165, 171, 174, 183, 216, 222, 228, 230, 238, 238, 254, 260, 261, 263, 274, 295, 319, 321, 328, 357, 392, 401, 416, 422, 434, 440, 443, 456, 456, 456, 470, 476, 486, 495, 548, 556, 578, 580, 591, 593, 602, 608, 622, 641, 649, 664]}, "(0, 0, ζ)": {"ζ = 0": [0, 0, 0, 57, 69, 69, 83, 110, 179, 179, 205, 205, 208, 208, 244, 251, 251, 257, 257, 269, 269, 272, 272, 298, 343, 343, 359, 359, 373, 401, 409, 423, 423, 427, 431, 450, 452, 452, 465, 465, 475, 475, 570, 570, 585, 585, 595, 595, 597, 597, 601, 647, 673, 679], "ζ = 1/4*": [26, 26, 38, 60, 63, 63, 83, 103, 184, 184, 199, 199, 218, 218, 251, 251, 253, 255, 255, 266, 266, 270, 271, 290, 347, 347, 358, 358, 378, 398, 410, 421, 427, 427, 437, 448, 448, 448, 467, 467, 473, 473, 573, 573, 583, 583, 595, 595, 597, 597, 613, 646, 674, 679], "ζ = 1/2": [48, 48, 48, 48, 60, 60, 87, 87, 192, 192, 192, 192, 237, 237, 237, 237, 258, 258, 258, 258, 271, 271, 273, 273, 353, 353, 353, 353, 389, 389, 415, 415, 437, 437, 437, 437, 444, 444, 470, 470, 470, 470, 579, 579, 579, 579, 596, 596, 596, 596, 634, 634, 677, 677]}}, "density_of_states": {"bin_width_cm-1": 40, "percent_of_modes": [0, 7, 5, 3, 7, 8, 12, 4, 6, 3, 7, 13, 3, 2, 11, 5, 5]}, "mean_frequency_cm-1": 355, "mean_frequency_by_element_cm-1": {"Bi": 126, "Mg": 245, "Ir": 207, "O": 437}, "debye_temperature_of_the_mean_frequency_K": 682, "widest_gap_cm-1": 52, "branch_groups": [{"branches": 8, "range_cm-1": [0, 140], "kinetic_energy_percent": {"Bi": 52, "Ir": 34, "O": 12}}, {"branches": 16, "range_cm-1": [151, 298], "kinetic_energy_percent": {"O": 42, "Mg": 35, "Ir": 13}}, {"branches": 4, "range_cm-1": [306, 360], "kinetic_energy_percent": {"O": 91}}, {"branches": 14, "range_cm-1": [373, 496], "kinetic_energy_percent": {"O": 95}}, {"branches": 12, "range_cm-1": [548, 679], "kinetic_energy_percent": {"O": 95}}], "zero_point_energy_meV_per_atom": 66.1, "vibrational_free_energy_meV_per_atom": {"50 K": 66, "100 K": 64, "200 K": 55, "298 K": 39, "600 K": -47, "1000 K": -217}, "vibrational_entropy_J_per_K_mol_atoms": {"50 K": 1.6, "100 K": 4.9, "200 K": 12.5, "298 K": 19.4, "600 K": 34.4, "1000 K": 46.6}, "isochoric_heat_capacity_J_per_K_mol_atoms": {"50 K": 2.9, "100 K": 7.3, "200 K": 15.0, "298 K": 19.1, "600 K": 23.2, "1000 K": 24.3}, "isochoric_specific_heat_at_298_K_J_per_g_K": 0.33, "mean_on_site_force_constant_N_per_m": {"Bi": 304, "Mg": 90, "Ir": 764, "O": 200}, "rms_displacement_along_one_axis_at_298_K_Å": {"Bi": 0.075, "Mg": 0.084, "Ir": 0.058, "O": 0.08}, "rms_displacement_along_one_axis_at_0_K_Å": {"Bi": 0.03, "Mg": 0.055, "Ir": 0.026, "O": 0.054}, "rms_displacement_by_axis_at_298_K_Å": {"Bi": {"c": 0.097, "perpendicular to c": 0.062}, "Mg": {"c": 0.085, "perpendicular to c": 0.083}, "Ir": {"c": 0.064, "perpendicular to c": 0.054}, "O": {"c": 0.083, "perpendicular to c": 0.079}}}, "structure": {"cell": {"a": 5.364, "c": 8.656}, "sites": [["Bi", "2c", "1/3", "2/3", 0.25], ["Mg", "2b", 0, 0, 0], ["Ir", "2d", "2/3", "1/3", 0.25], ["O", "12i", 0.0348, 0.3609, 0.6282]], "relaxed_in": "r²SCAN", "starting_structure": "a calculated one from the Alexandria database"}, "ground_state": {"method": "r²SCAN", "program": "dft", "energy_above_hull_meV_per_atom": 67, "magnetic_order": "antiferromagnetic"}, "notes_on_the_results": {"notes": ["The optical frequencies at Γ are without the shift of the longitudinal modes, which takes none above the highest.", "The zone's boundary is listed only where a wave doubles the cell. The softest mode there has 45% of its kinetic energy on Bi, 36% on Ir and 16% on O, and moves the atoms mostly perpendicular to c.", "The forces are those of its calculated antiferromagnetic order at 0 K.", "The remaining notes are on the crystal's structure and ground state.", "Without a U, the gap in r²SCAN of a compound with moments on an open d shell can be several times too narrow."]}, "run_times": {"this_property": ["r²SCAN single point, 48 runs (spin-polarised): from 25 s (18 atoms, 384 k-points) to 5.5 min (36 atoms, 192 k-points) on 16 vCPUs, summing to 1.7 h.", "PBEsol+U single point, 10 runs (18 atoms, spin-polarised): from 6 s (24 k-points, light settings) to 35 s (192 k-points) on 4 vCPUs (AMD EPYC), summing to 3.1 min.", "PBEsol+U search for the lowest filling of the orbitals, 2 runs (18 atoms, 18 k-points, spin-polarised, light settings): 6 to 10 s each on 4 vCPUs (AMD EPYC).", "PBEsol+U relaxation (18 atoms, 144 k-points, spin-polarised, 6 steps): 16 s on 16 vCPUs (AMD EPYC).", "PBEsol+U single point with band energies, 4 runs (18 atoms, 245 k-points, spin-polarised): from 12 s (bands at 12 k-points) to 27 s (bands at 93 k-points) on 16 vCPUs (AMD EPYC), summing to 77 s.", "PBEsol+U DFPT permittivity and Born charges with their ground state (18 atoms, 245 k-points, 605-point k-mesh for the density and further k-points of its own for the field's response, spin-polarised): 2.1 min on 32 vCPUs (AMD EPYC).", "phonopy, phonon spectrum and thermal properties from given force constants (18 atoms): 5 s on 4 vCPUs (AMD EPYC).", "phonopy, phonon density of states from given force constants (18 atoms): 3 s on 4 vCPUs (AMD EPYC).", "phonopy, phonon dispersion from given force constants (18 atoms): 2 s on 4 vCPUs (AMD EPYC).", "Together these used 29 vCPU-hours."]}}